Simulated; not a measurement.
{"formula": "CsMgCo2Br8", "space_group": "P-1", "property": "band gap", "method": {"name": "HSE06, without phonons or spin–orbit coupling", "program": "dft", "known_error": "In our tests on 44 magnetic insulators of 3d metals, HSE06 missed the measured gap, mostly an edge of absorption, by 0.7 eV on average, and was usually too wide."}, "notes": ["Whether the gap is direct is judged in the zone of the magnetic cell, which is twice as large as the crystal's primitive cell and folds its bands.", "HSE06 can hold up moments and open a false gap in a compound that is really a metal, as many with one d electron or a mixed valence are.", "The remaining notes are on the crystal's structure and ground state.", "r²SCAN+U+rVV10 can choose the wrong magnetic order, or give one to a crystal that really has none."], "caution": "The crystal's structure or ground state is in some doubt; see the notes after the results.", "structure": {"cell": {"a": 6.609, "b": 6.632, "c": 10.073, "alpha": 71.04, "beta": 71.58, "gamma": 60.2}, "sites": [["Cs", "1a", 0, 0, 0], ["Mg", "1h", 0.5, 0.5, 0.5], ["Co", "2i", 0.2408, 0.251, 0.2599], ["Br", "2i", 0.1262, 0.4295, 0.6616], ["Br", "2i", 0.2222, 0.8776, 0.333], ["Br", "2i", 0.3128, 0.3435, 0.0063], ["Br", "2i", 0.4316, 0.7782, 0.6668]], "relaxed_in": "r²SCAN+U+rVV10 (U = 2.3 eV on Co)", "starting_structure": "a calculated one from the Alexandria database"}, "values": {"band_gap_eV": 0.23, "gap_type": "indirect", "least_direct_gap_eV": 0.33, "sizes_of_the_largest_moments_within_atomic_spheres_μB": {"Co": 2.68, "Br": 0.22}}, "ground_state": {"method": "r²SCAN+U+rVV10", "program": "dft", "energy_above_hull_meV_per_atom": 97, "band_gap_eV": 0.0, "magnetic_order": "antiferromagnetic", "kind_of_order_is_decided_in_this_method": false}, "notes_on_the_results": {"notes": ["The remaining notes are on the crystal's structure and ground state.", "The crystal's relaxation began in space group R-3 with 12 atoms in the primitive cell, and didn't keep that symmetry.", "The magnetic order is undecided, since the lowest states are too close to rank with confidence.", "The ground state's Fermi level lies about 0.1 eV below a gap of about 2.7 eV, with 2 holes between them for every 24 atoms.", "The crystal comes out as a metal with its U, which suits insulators: a U favours moments, and an order of charges or orbitals that would open a gap can be missed."]}, "run_times": {"this_property": ["HSE06 single point with band energies, 3 runs (24 atoms, 12 k-points, bands at 7 k-points, spin-polarised): 58 s to 1.9 min each on 32 vCPUs, summing to 4.3 min.", "PBEsol+U single point, 2 runs (24 atoms, 6 k-points, spin-polarised): 26 to 27 s each on 4 vCPUs (Intel Xeon).", "PBEsol+U search for the lowest filling of the orbitals (24 atoms, 6 k-points, spin-polarised, light settings): 3.8 min on 4 vCPUs (Intel Xeon).", "Together these used 2.6 vCPU-hours."]}}